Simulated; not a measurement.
{"formula": "Li2PuMo2O10", "space_group": "P-1", "property": "refractive index and optical absorption", "method": {"name": "r²SCAN by independent particles, moved to HSE06's gap, without excitons, local fields, phonons or spin–orbit coupling", "program": "dft", "known_error": "We have no test on magnets, and in our tests on 54 other crystals with direct gaps over 1.2 eV, it missed the refractive index measured below the gap by 3% on average."}, "notes": ["Spin–orbit coupling, which is left out, splits a partly filled f shell, and may change the gap and this spectrum markedly.", "The onsets share the error of HSE06's gap. We have no test on such magnets, and in our tests on four magnetic dioxides of actinides HSE06 missed the measured gap by 0.3 eV on average.", "Coordinates of k are in the reciprocal axes of the conventional cell.", "The remaining notes are on the crystal's structure and ground state.", "A partly filled 5f shell has several states in r²SCAN, and a calculation can end in one that is up to 0.1 eV per atom above the lowest, with another gap and another ranking of the magnetic orders.", "r²SCAN puts the filled 5f levels of plutonium too high and the empty ones too low, so the real gap may be much wider than r²SCAN's, as it was by 1.5 to 2 eV in our tests of three dioxides.", "With spin–orbit coupling a gap in r²SCAN is usually too narrow, so it needn't be nearer the real one than the gap without.", "r²SCAN can choose the wrong magnetic order, or give one to a crystal that really has none."], "caution": "Some of these results are doubtful; see the notes after them.", "values": {"refractive_index_at_long_wavelengths": 1.91, "electronic_permittivity": 3.64, "refractive_index_at_589_nm": 1.95, "refractive_index_at_589_nm_by_polarisation": {"at 24° from a": 1.91, "at 37° from b": 1.94, "at 27° from c": 2.0}, "birefringence_at_long_wavelengths": 0.085, "birefringence_at_589_nm": 0.087, "abbe_number": 27, "onset_of_direct_absorption_at_1_per_μm_eV": 3.79, "onset_above_band_gap_eV": 0.35, "onset_of_direct_absorption_at_10_per_μm_eV": 4.38, "direct_absorption_at_589_nm_per_μm": 0, "efficiency_of_an_ideal_solar_cell_0.5_μm_thick_by_direct_absorption_percent": 0.4}, "structure": {"cell": {"a": 5.355, "b": 5.733, "c": 8.299, "alpha": 107.63, "beta": 100.63, "gamma": 104.58}, "sites": [["Li", "2i", 0.476, 0.2165, 0.4339], ["Pu", "1a", 0, 0, 0], ["Mo", "2i", 0.0811, 0.3446, 0.6958], ["O", "2i", 0.0133, 0.6196, 0.8227], ["O", "2i", 0.2129, 0.2045, 0.8433], ["O", "2i", 0.2214, 0.8799, 0.4555], ["O", "2i", 0.3087, 0.4423, 0.5833], ["O", "2i", 0.3016, 0.0489, 0.1533]], "relaxed_in": "r²SCAN", "starting_structure": "a guess, made by putting other elements into another crystal's structure, and relaxing or resizing it with learned potentials"}, "ground_state": {"method": "r²SCAN", "program": "dft", "energy_above_hull_meV_per_atom": 0, "magnetic_order": "ferromagnetic", "kind_of_order_is_decided_in_this_method": false}, "notes_on_the_results": {"notes": ["Every transition is moved up by 1.81 eV, which makes the least direct gap 3.44 eV, as in HSE06. That is also its band gap.", "The transition across r²SCAN's least direct gap, at the zone-boundary point k = (0.5, 0, −0.5), is forbidden or nearly so: its Kane energy 2|p|²/m is under 0.01 eV. No transition at that point up to 3.0 eV higher has a mean Kane energy of 1 eV.", "Direct absorption that is under 1 per μm, but can still matter in a thick piece, begins at the least direct gap of 3.44 eV.", "Some polarisation reaches 1 per μm at 3.48 eV, but from 3.56 to 3.76 eV none does, and only at 4.34 eV do they all. The first polarisation lies at 23° from b and the last at 30° from a, 75° apart. In between, the strongest absorption falls back to 0.06 per μm, at 4.07 eV.", "Up to 10 eV, the mean ε₂, smoothed by 0.1 eV, has peaks of 1.5 at 4.7 eV and 6.3 at 7.1 eV.", "The shift exceeds the gap that it corrects, so the strength of the absorption near the edge is uncertain. Where that absorption is strong, the index is uncertain too, even at long wavelengths. In a magnet one shift for all transitions is crude, and those within an ion's own shell, which colour many such crystals, are missing. With Pu, spin–orbit coupling could lower the edge by anything from almost nothing to about 1.2 eV, and no value from this spectrum is corrected for that. If p, d or f levels of Pu form a band edge, spin–orbit coupling mixes them, which can brighten a weak or forbidden transition, though not one that parity forbids, and can shrink the spread between polarisations. r²SCAN misplaces the f levels of Pu, so the transitions from or to them are unreliable.", "A weaker band lies below the main absorption, and the onset at 1 per μm may be either's.", "The remaining notes are on the crystal's structure and ground state.", "The ground state's moments on plutonium are the spins alone, without the orbital moments that spin–orbit coupling brings. The real moments on plutonium, and their order, may be quite different, or they may vanish.", "The magnetic order is undecided, since the lowest states are too close to rank with confidence.", "The gap depends on the order: in r²SCAN and on the same k-points, another state, with opposed spins and no net moment, has a gap that is 0.06 eV wider."]}, "run_times": {"this_property": ["HSE06 single point with band energies, 2 runs (15 atoms, 40 k-points, bands at 5 k-points, spin-polarised): 4.6 to 7.0 min each on 16 vCPUs.", "PBEsol+U single point, 2 runs (15 atoms, 18 k-points, spin-polarised): 23 to 24 s each on 4 vCPUs.", "PBEsol+U single point (15 atoms, 18 k-points, spin-polarised): 56 s on 16 vCPUs (Intel Xeon).", "PBEsol+U search for the lowest filling of the orbitals (15 atoms, 18 k-points, spin-polarised, light settings): 71 s on 4 vCPUs (Intel Xeon).", "r²SCAN single point with independent-particle optics, 2 runs (15 atoms, 192 k-points, spin-polarised): 1.7 min (1 k-point for the optics, 45 empty bands) and 17 min (70 empty bands, k·p interpolation between the k-points) on 16 vCPUs (Intel Xeon).", "Together these used 8.3 vCPU-hours."]}}